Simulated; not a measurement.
{"formula": "Mo2C", "space_group": "Pbcn", "property": "relaxed structure and ground state", "method": {"name": "rev-vdW-DF2", "program": "VASP 6.6.1", "in_general": "The crystal is relaxed with density functional theory in VASP, a plane-wave PAW code, using rev-vdW-DF2, a nonlocal van der Waals functional, with spin. DFT starts from a learned potential's guess (PET-MAD or PET-OMat) where that lies near the starting structure, and from the starting structure too where the guess goes far. A few collinear magnetic orders are tried wherever a moment survives, and the relaxation keeps the starting symmetry unless such an order lowers it. All this is at 0 K, for perfectly ordered crystals, without zero-point energy, spin–orbit coupling or a Hubbard U. VASP gives the energies, forces and stresses, and our own optimiser moves the atoms and the cell, with the stress corrected for the finite cutoff."}, "structure": {"cell": {"a": 4.731, "b": 6.044, "c": 5.206}, "sites": [["Mo", "8d", 0.2447, 0.1218, 0.0797], ["C", "4c", 0, 0.3772, 0.25]], "relaxed_in": "rev-vdW-DF2", "starting_structure": "a calculated one from the Materials Project", "before_relaxation": {"space_group": "Pbcn", "cell": {"a": 4.729, "b": 6.053, "c": 5.21}, "sites": [["Mo", "8d", 0.2455, 0.122, 0.0795], ["C", "4c", 0, 0.3775, 0.25]]}}, "values": {"volume_Å3_per_atom": 12.4, "density_g_per_cm3": 9.1, "formation_energy_eV_per_atom": -0.172, "band_gap_eV": 0.0, "magnetic_order": "none"}, "notes_on_the_results": {"notes": ["Relaxed Mo₂C: space group Pbcn, 12 atoms in the primitive cell, 12.40 Å³ per atom, 9.10 g/cm³", "Neighbours: Mo has 3 C (2 at 2.10 and 1 at 2.12 Å) and 12 Mo at 2.87 to 3.03 Å. C has 6 Mo (4 at 2.10 and 2 at 2.12 Å) [CMo₆ octahedron].", "Formation energy: −0.172 eV per atom, from bcc Mo (space group Im-3m) and graphite (space group P6_3/mmc).", "Magnetism: no moments. No lower state came from starting with parallel spins.", "Band gap (rev-vdW-DF2): none, so it is a metal. The density of states at the Fermi level, averaged over about 0.1 eV, is 0.54 per eV per atom."]}, "run_times": {"this_calculation": ["VASP, rev-vdW-DF2 single point, 4 runs (12 atoms): from 65 s (36 k-points, spin-polarised, light settings) to 2.3 min (160 k-points, spin-polarised, light settings) on 16 vCPUs, summing to 6.8 min.", "The learned potential PET-OMat, finite-difference Hessian to precondition DFT's relaxation, 2 runs (12 atoms): 8 to 11 s each on 4 vCPUs (Intel Xeon).", "VASP, rev-vdW-DF2 relaxation, 2 runs (12 atoms): 5.4 min (144 k-points, 4 steps) and 5.7 min (300 k-points, 3 steps) on 16 vCPUs (AMD EPYC).", "VASP, rev-vdW-DF2 single point with band energies (12 atoms, 300 k-points, bands at 148 k-points): 5.0 min on 16 vCPUs (AMD EPYC).", "Together these used 6.1 vCPU-hours."]}}